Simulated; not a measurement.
{"formula": "NdCuSi", "space_group": "P6_3/mmc", "property": "surface energy and work function", "of": {"face": "(0 0 0 1)", "termination": "half a plane of Nd, with CuSi at 2.03 Å beneath it as cut"}, "method": {"name": "r²SCAN on a slab", "program": "our DFT code", "known_error": "In our r²SCAN tests, work functions were 0.2 eV too low on average and up to 0.7 (37 faces of 16 crystals), and five elements' mean surface energies within 21% of measurement; compounds' are untested."}, "notes": ["The surface stress is rough: in our test on one face of a metal, it went from 0.8 to 1.9 N/m with the mesh and the thickness.", "The cut leaves half of one plane on each side, and a face that ends in a whole plane can have very different values.", "The cut breaks 20.0 Nd–Cu (3.15 Å) and 20.0 Nd–Si (3.15 Å) bonds per nm², for the two new faces together.", "The slab is bare and stoichiometric. A learned potential (PET-OMat) chose its cut and starting positions, from which r²SCAN relaxed it. A reconstruction may have been missed, and no other thickness was tried.", "The remaining notes are on the crystal's structure and ground state.", "Nd is calculated as trivalent, with its 4f electrons held in the core, so their moment and levels are left out. Its PAW file is pslibrary's, regenerated with an added f projector that was set by agreement with VASP."], "caution": "The crystal's structure or ground state is in some doubt; see the notes after the results.", "values": {"surface_energy_J_per_m2": 1.54, "work_function_eV": 1.86, "tensile_surface_stress_averaged_over_directions_N_per_m": 0.2, "outer_atoms_move_out_from_slab_middle_A": {"Nd": -0.37}}, "structure": {"cell": {"a": 4.162, "c": 8.121}, "sites": [["Nd", "2a", 0, 0, 0], ["Cu", "2c", "1/3", "2/3", 0.25], ["Si", "2d", "1/3", "2/3", 0.75]], "relaxed_in": "r²SCAN", "starting_structure": "a measured one from the Crystallography Open Database", "slab": {"atoms": 24, "thickness_A": 16.2, "surface_cell": {"a": 4.16, "b": 7.21, "gamma": 90.0}}}, "ground_state": {"method": "r²SCAN", "program": "our DFT code", "energy_above_hull_meV_per_atom": 0, "magnetic_order_without_4f_moments": "none"}, "notes_on_the_results": {"notes": ["Another cut of this face gives 1.71 J/m², as the mean of its two sides.", "The remaining notes are on the crystal's structure and ground state.", "Learned potentials relaxed some other structures of this formula and put them higher, and DFT didn't calculate them, so one may still be lower."]}, "run_times": {"this_property": ["The learned potential PET-OMat, first guess at the structure, which DFT may not use (6 atoms): 10 s on 4 vCPUs (AMD EPYC).", "The learned potential PET-OMat, screening and relaxations of candidate slabs, 3 runs (at most 112 atoms): from 55 s (1 face) to 3.5 min (13 faces) on 16 vCPUs (AMD EPYC), summing to 5.3 min.", "Our DFT code, r²SCAN relaxation in a fixed cell, 5 runs (cell with vacuum): from 19 s (12 atoms, 81 k-points, 6 steps) to 52 s (24 atoms, 45 k-points, 7 steps) on 16 vCPUs, summing to 3.2 min.", "Our DFT code, r²SCAN single point, 5 runs: from 25 s (12 atoms, 832 k-points) to 70 s (24 atoms, 91 k-points, cell with vacuum) on 16 vCPUs (AMD EPYC), summing to 3.4 min.", "Our DFT code, r²SCAN single point, 4 runs: from 11 s (6 atoms, 1,352 k-points) to 61 s (6 atoms, 1,625 k-points) on 4 vCPUs (AMD EPYC), summing to 2.4 min.", "Together these used 3.4 vCPU-hours.", "These runs were for 5 cuts of its faces together."]}}